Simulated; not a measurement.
{"film": "CoSi2", "face": "CoSi₂(110)", "precursor": "Co(iPr-amd)2", "co_reactants": ["SiH2Cl2"], "abbreviations": {"HiPr-amd": "N,N'-diisopropylacetamidine, C8H18N2", "iPr-amd": "N,N'-diisopropylacetamidinate, C8H17N2"}, "about": "A calculated cycle of thermal atomic layer deposition (ALD), in growth on one face of the film itself, so it says nothing of nucleation on another material. Its values are calculated, and use a measurement only where they say so. The precursor and the process may never have been tried, and volatility wasn't calculated. * marks an adsorbed species, (g) a gas and (s) a solid. Formulas show which atoms are joined, and no multiple bonds.", "caveat": "In rev-vdW-DF2's tests of this slab with Cl, CO and an adatom, a finer k-mesh than the energies' moved an energy of adsorption by up to 0.03 eV (1.8%), a wider cell (where the site was the same) by 0.02 eV (1.3%), and more held layers by 0.03 eV (1.8%), where the percentages are of those energies' mean size.", "series": ["Thermal ALD on CoSi₂(110) with SiH2Cl2, in which the metal's precursor changes", "Thermal ALD on CoSi₂(110) from Co(iPr-amd)2, in which the co-reactant changes", "Thermal ALD from Co(iPr-amd)2 and SiH2Cl2, in which the film or its face changes"], "conditions": "Co(iPr-amd)2 at 10 Pa for 2 s, then SiH2Cl2 at 100 Pa for 10 s, each followed by 5 s in vacuum.", "method": {"slab": "The slab was cut from the crystal at rev-vdW-DF2's lattice (a = 5.349 Å), and is 7.6 Å thick, with its lowest 60% of atoms held and Co and Si outermost. In rev-vdW-DF2 its surface energy is 16% above that of the lowest face that was tried, (111), at chemical potentials midway between those of the film's equilibria with its two neighbouring solids.", "dft": "Plane-wave PAW DFT in our DFT code. Each adsorbed fragment and each step was calculated alone on a slab about 11 to 14 Å wide. Learned potentials proposed poses and paths, and rev-vdW-DF2 gave the structures and the adsorbates' harmonic vibrations. r²SCAN+rVV10, optB88-vdW and RPBE are single points on those. optB88-vdW is close kin to rev-vdW-DF2, so their agreement shows little. RPBE has no dispersion, and can leave a molecule unbound on those structures, which acts as a false barrier to its landing, so its kinetics means little for bulky precursors.", "network": "The steps were listed by rule: the loss of each ligand, the scissions of small fragments, chosen transfers of H and of ligands, and the ways to volatile products. A step outside that list may be faster. A metal complex or silane that any of our cycles doses is taken only in the pose in which it lands, even where a step makes it on the face. Some have a form that is lower by 0.2 to about 2 eV, so such a step can be far too slow. A larger ligand breaks down only by the one or two routes that a rough search with the learned potential PET-MAD found easiest, and takes H in one order. That choice matters: for one Ru precursor, adding other cycles' carbon fragments cut the growth 7 to 600 times, and the precursor's own deposition thousands of times.", "rates": "Harmonic transition-state theory, on the adsorbates' own modes less a saddle's lowest, with those under 50 cm⁻¹ raised to that, and ideal gases with their full entropy. There's no tunnelling, and equivalent paths count once. Diffusion and a molecule's landing in its adsorbed state are assumed to have no barrier. An atom joins or leaves a solid, with no barrier, as a bare adatom. On a flat face a lone one usually lies well above the solid, so the last ligand may leave more easily at a real step or island. A metal atom can also do so with one of the face's O, as at a kink, and in a further run with one halogen. Either can give etching, which may or may not be real. Where DFT's layers of a compound film's own elements, or of Al or Zn, gather into islands, atoms also pass straight between those and the solids, which can speed etching as well as growth, though a step's values are a lone adatom's. Other atoms first have to leave theirs.", "simulation": "Our own mean-field rate equations, with 15 sites a nm² and nothing fitted to measurements, ran from the clean face for up to 100 cycles. Residues can go on building up for thousands, so even a growth that isn't marked as still changing may later fall, or stop. By-products never return, one with a metal, Si or B but no C or H leaves no faster than its vapour pressure in that functional allows (where it isn't also a reactant, and the calculated solids and 100 Pa of O2 can make it up; RPBE's is often many powers of ten above the others', and can give false etching), and the face keeps its structure. In a cycle, residues stay on top and block the face, and a solid that their chemical potentials favour is only noted. The precursor was also run by itself, on the steps that all its cycles on this face share, and once more with its metal's carbides, nitrides, oxides and phosphides free to grow and one atomic layer of the film within reach. Any carbon of its own can also become graphite, with no barrier, in a third such run, and in no other. In those three its own O, and its N except on a nitride, are crowded as its other fragments are. No other solid has a surface of its own, so the model can miss the growth of an oxide that ends a real window. The cycles ended sooner only where they repeated exactly, or were very slow to integrate. Any others are marked as still changing if their deposit varied by over 5% plus 0.005 atoms a nm² in the last 30, unless they swing. A swing's mean can depend on the time steps. The metal and each calculated compound of the film's two elements can grow, with no barrier to nucleation or to mixing, though a bare metal atom reaches a compound only through its pure solid, and one atomic layer of the earlier film can react in each cycle, or in the whole of a reactant's run by itself. Many windows rest on that depth. Si or B that nothing takes up stays adsorbed, so its dose limits itself by assumption. Bare foreign adatoms that are under 1e-20 a site name no solid, unless the face also holds islands of them, or bare carbon chains.", "crowding": "A fragment's binding weakens as in DFT's layers of it, or of one with the same two or more atoms other than H, and steeply beyond the densest, which a small cell can make too sharp for a large ligand. Any other, and NH3, is raised by the layer's spreading pressure times its van der Waals footprint, and if it's volatile by at most its binding. Any attraction in DFT's layers is left out, unless single atoms gather into islands. A gas with a calculated vapour pressure counts as volatile above 1e-4 Pa, a sharp switch that can itself start or stop the growth. Only this cycle's own layers lend their curves, so another cycle on this face may crowd the same fragment differently. A molecule that may lie on top of the layer takes almost no room, so one that evaporates slowly can pile up past a layer. A metal complex's saddle is raised as its reactants are, and any other by the mean of its two sides. There are no hydrogen bonds between unlike species, so NH3 and H2O are hindered too much. In 5678 of our rev-vdW-DF2 calculations of a fragment or a saddle in a layer of another, made after this rule was chosen, the mean rise was 0.52 eV, and 0.80 eV by this rule, whose mean error was 0.50 eV (77% of the rises' mean size). 40% of those layers were of O, CO, Cl or F, and 75% on pure metals. A full layer can jam, since a step's products need their whole size in it, which can give a false lack of growth. Growth can be very sensitive to those sizes: making one residue 7% smaller cut one cycle's a hundredfold, and giving fragments that differ only in H their own sizes, in place of one, moved some onsets by over 200 K, in several functionals alike. The model also assumes that H crowds only H, that bare metal atoms crowd only each other, that a co-reactant's own O, N, halogen, Si, B, Al or Zn species crowd only each other (but for O beside a halide or oxide precursor), and that all the rest crowd each other. In DFT's layers those groups do crowd each other. The assumption stands in for a real layer's defects and for reactions on top of it, so the groups' amounts can add up to more than a real face holds. One further run has a single group. Where a layer was calculated in two cells, and its lone fragment binds more strongly in the wider one than in the narrower, that gain is left out, as is any smaller repulsion."}, "checks_against_measurements": ["This model missed our pass mark against published processes (70% of each outcome right, and temperatures within 50 K, better than guessing their median and 75% in order). So did an earlier version, whose cases guided its changes. It ran at its own doses, on flat faces, and is fitted to no case, but wasn't built blind to any. Growth counted, self-limited or not, at any temperature that the paper tried, unless one foreign solid stayed favoured. The figures are rev-vdW-DF2's. Its new cases are too few for a pass. Of 6 processes that grew the metal, it grew it in 3, but all of those are just old cases with one more dose. In 6 that grew an oxide or a nitride, it grew no metal, but nothing else either. For 7 precursors, its temperatures of decomposition were a mean 219 K from the published ones (42% of the absolute temperature; +162 K with its sign), or 120 K (23%; +40 K) if their carbon can become graphite, against 85 K for guessing their median. Many of the published ones are only upper bounds, and one is disputed. On the old cases, which are no test of the changes, it grew the metal in 19 of the 24 that did (RPBE in 4, and rev-vdW-DF2 in 2 if every adsorbate crowds every other), and wrongly in 3 of the 11 that didn't. It was off by 78 K (16%; +58 K) in 18 lowest reported temperatures of growth, against 47 K for guessing, and by 267 K (50%; +255 K) in 8 of decomposition, or 126 K (24%; +37 K) with graphite, against 86 K. Temperatures outside 50 to 650 °C count as those ends, and without graphite 9 of the 15 precursors didn't decompose below 650 °C. Most of the processes that grew the metal burn the ligands of Ru, Rh or Ir, and none confirms the model's growth from a chloride, or of a silicide or an aluminide.", "The model also missed our pass mark on published processes for Co, Cu, Ni, Pt, W and four nitrides, with no silicide or aluminide among them. They were listed beforehand, but the model was then changed after runs on closely related cycles, and a few weren't calculated. In rev-vdW-DF2 it grew the metal in 13 of 15 that did (7 if every adsorbate crowds every other, and 4 in RPBE), though two of those were only a Cu precursor's own decomposition. The count stayed at 13 until more of nitrogen's steps were added, which made it 14, but that came after these results had been seen, so the gain is no test. It grew the metal in just 2 of 12 more that had been set aside as poorer tests. It grew a conducting nitride in 2 of 10 that did, and only from 450 °C. Of 28 that gave an oxide, another nitride or nothing, it wrongly grew the conductor in 11 (4 with that crowding), and nothing in 14. With O₂ or O₃ as the only co-reactant, all 12 processes of Co, Cu, Ni and W really gave oxides, but it gave the metal in 7. It was off by a mean 122 K (23% of the absolute temperature; +89 K with its sign) in 11 lowest reported temperatures of growth, most of all on the nitrides, against 79 K for guessing their median. In 11 temperatures of decomposition, many only bounds and none on Cu or Ni, it was off by 264 K (51%; +264 K), or 135 K (26%; +84 K) with graphite, against 66 K. Those figures count as 650 °C the 2 that didn't grow below that, and the 7 that didn't decompose (1 with graphite).", "Against the tabulated enthalpies of 26 whole reactions of 12 precursors (halides, carbonyls and RuO₄), for each molecule of precursor, the mean absolute error was 1.57 eV (47% of the mean size) in rev-vdW-DF2, 1.59 (47%) in r²SCAN+rVV10, 1.94 (57%) in optB88-vdW and 1.76 (52%) in RPBE. Every one was too far uphill in every method, so the methods' spread doesn't show this error. VASP repeated three of them in all but RPBE, and was a further 0.05 to 0.36 eV uphill (2% to 13% of the error). In rev-vdW-DF2, 93 differences between them of over 0.3 eV (5.1 on average) were 15% off, and 95% had the right sign. So rev-vdW-DF2 missed our pass mark (0.5 eV and 15%). For 3 that burn two precursors' ligands, the mean absolute error was 5.53 eV (8.9% of the mean size) in rev-vdW-DF2, 4.46 (7.1%) in r²SCAN+rVV10, 5.67 (9.1%) in optB88-vdW and 4.88 (7.8%) in RPBE. So rev-vdW-DF2 missed our pass mark (the same).", "Against 15 barriers of small molecules on Ru, Rh, Ir and NiAl, derived from measurements (three are those of functionals that match molecular beams, one of them RPBE), the mean absolute error was 0.41 eV (46% of the mean size) in rev-vdW-DF2, 0.50 (55%) in r²SCAN+rVV10, 0.35 (39%) in optB88-vdW and 0.16 (18%) in RPBE. On average rev-vdW-DF2 put the 7 from the gas 0.56 eV (77%) too low, the 5 splittings on the surface 0.29 eV (31%) too low and the 3 recombinations 0.28 eV (22%) too high. In rev-vdW-DF2, 29 differences between them of over 0.2 eV (0.87 on average) were 58% off, and 86% had the right sign. So rev-vdW-DF2 missed our pass mark (0.2 eV and 25%, with differences under 50% off and 85% right in sign). RPBE met it. Trends between faces are barely tested. No measured case had a halogen, a precursor or a large ligand, or was on Mo or a silicide.", "Against 9 binding energies of H, O and small molecules on Ru, Rh and Ir, derived from measurements, the mean absolute error was 0.33 eV (29% of the mean size) in rev-vdW-DF2, 0.49 (43%) in r²SCAN+rVV10, 0.33 (29%) in optB88-vdW and 0.29 (25%) in RPBE. In rev-vdW-DF2, all of them were too strong. RPBE's error is mostly that of NH₃ and two alkanes, which it binds too weakly or not at all. In rev-vdW-DF2, 7 differences between them of over 0.2 eV (0.61 on average) were 25% off, and 100% had the right sign. So rev-vdW-DF2 missed our pass mark (0.2 eV and 25%, with differences under 50% off and 85% right in sign). Trends between faces are barely tested. No measured case had a halogen, a precursor or a large ligand, or was on Mo or a compound."], "this_network": {"fragments": 101, "steps": {"with a saddle": 135, "with no saddle on their lowest proposed path": 4, "with an estimated top": 2, "dropped, since a fragment of theirs falls apart by itself": 2}, "layers": 18}, "how_steps_are_given": "Each functional's list is the reaction energy and the barrier (electronic, in eV), and log10 of the rate constant per second at 200, 300 and 400 °C. All are for the bare face, and count from reactants that lie apart, so crowding changes them. A rate is the constant times each reactant's coverage, and a landing's is for one site at its dose's pressure. The bonds and the prefactor are rev-vdW-DF2's, and the prefactor goes with the electronic barrier at 300 °C. The lists of fastest steps rank only scissions, chosen transfers and desorption, and not additions or most other reverse steps, which may be faster.", "cycle": {"simulation": "rev-vdW-DF2's at 525 °C", "outcome": "self-limited growth, with solid C favoured", "its last cycle's balance for each Co atom, to two figures, without traces but with side reactions, which an endless supply of gas can make huge": "Co(iPr-amd)2(g) + 45000 SiH2Cl2(g) → CoSi2(s) + 45000 SiCl2(g) + 6 C2H2(g) + 4 HCN(g) + 45000 H2(g) + 4 HCl(g)", "route": "One closed route along that cycle's net flows, for one unit of CoSi2. Others run beside it, so its net reaction needn't be the balance.", "net": {"reaction": "Co(iPr-amd)2(g) + 5 SiH2Cl2(g) → CoSi2(s) + 3 SiCl2(g) + 6 C2H2(g) + 4 HCN(g) + 12 H2(g) + 4 HCl(g)", "electronic energy, and free energy at 200, 300 and 400 °C with each gas at 1 bar, in eV": {"rev-vdW-DF2": [30.16, 11.32, 8.06, 4.77], "r²SCAN+rVV10": [34.18, 15.33, 12.07, 8.78], "optB88-vdW": [30.08, 11.24, 7.98, 4.69], "RPBE": [27.2, 8.36, 5.1, 1.8]}, "agreement": "The functionals agree on the sign at 300 °C, where they differ by up to 6.97 eV, or 84% of its mean size.", "by_other_methods": {"about": "Enthalpy at 298 K, partly from measurement. The gases and the solid's free atoms are in each method, in Gaussians, with rev-vdW-DF2's vibrations. The atoms condense by their elements' measured enthalpies of sublimation (CRC Handbook, 2000), and a compound forms from its elements in rev-vdW-DF2. It has no spin–orbit coupling, whose lowering of a heavy atom would put deposition further downhill. No rate or simulation uses it. Against the tabulated enthalpies of 12 reductions of gaseous halides and oxides by H₂, the mean absolute error was 0.46 eV (20% of the mean size) in ωB97M-V, 0.55 (23%) in ωB97M(2) and 0.35 (15%) in CCSD(T). So ωB97M-V missed our pass mark (0.5 eV and 15%). On the 26 reactions by which the slabs' methods were checked, the mean absolute error was 0.72 eV (21% of the mean size) in ωB97M-V, 0.85 (25%) in ωB97M(2) and 0.32 (9.4%) in CCSD(T). On the 3 that burn ligands, the mean absolute error was 1.68 eV (2.7% of the mean size) in ωB97M-V, 1.68 (2.7%) in ωB97M(2) and 0.32 (2.1%) in CCSD(T) (on the 1 that gave a value). No scored case had Rh or Ir. The double hybrid ωB97M(2) can break down on Ni and Co complexes: it gives 4.0 eV for Ni(CO)4 → Ni + 4 CO, over twice CCSD(T)'s 1.9. No scored case had Co.", "enthalpy_at_25_°C_eV": {"ωB97M-V": 27.92, "ωB97M(2)": 27.78}}}, "doses": [{"dose": "Co(iPr-amd)2", "sum": "Co(iPr-amd)2(g) + 3 C2* → Co* + 4 HCN(g) + 6 CHCC* + 12 H2(g)", "steps": [{"step": "Co(iPr-amd)2(g) → Co(iPr-amd)2*", "rev-vdW-DF2": [-2.75, 0.0, 3.6, 3.6, 3.6], "r²SCAN+rVV10": [-2.38, 0.0, 3.6, 3.6, 3.6], "optB88-vdW": [-2.88, 0.0, 3.6, 3.6, 3.6], "RPBE": [0.94, 0.94, -16.7, -14.8, -13.4]}, {"step": "Co(iPr-amd)2* → Co(iPr-amd)* + iPr-amd*", "note": "Its top is the highest of several saddles. In DFT further bonds parted beyond its top.", "rev-vdW-DF2": [-3.17, 0.55, 7.4, 8.4, 9.0], "r²SCAN+rVV10": [-3.31, 0.33, 9.7, 10.2, 10.6], "optB88-vdW": [-2.94, 0.47, 8.2, 9.0, 9.6], "RPBE": [-3.39, 0.47, 8.2, 9.0, 9.6], "bonds_at_the_saddle": "Co–N 3.02 Å", "log10_prefactor": 13.1}, {"step": "Co(iPr-amd)* → Co* + iPr-amd*", "rev-vdW-DF2": [-0.39, 0.38, 8.5, 9.1, 9.6], "r²SCAN+rVV10": [-0.41, 0.37, 8.6, 9.2, 9.7], "optB88-vdW": [-0.41, 0.4, 8.3, 9.0, 9.5], "RPBE": [-0.44, 0.56, 6.6, 7.5, 8.2], "bonds_at_the_saddle": "Co–N 2.32 Å", "log10_prefactor": 12.5}, {"step": "iPr-amd* → CH3CH(CH3)NCCH3* + CH3CH(CH3)N*", "times": "2", "rev-vdW-DF2": [-1.03, 0.7, 5.8, 7.0, 7.8], "r²SCAN+rVV10": [-1.13, 0.62, 6.7, 7.7, 8.4], "optB88-vdW": [-1.13, 0.71, 5.7, 6.9, 7.7], "RPBE": [-1.1, 0.91, 3.5, 5.1, 6.2], "bonds_at_the_saddle": "C–N 1.94 Å", "log10_prefactor": 13.1}, {"step": "CH3CH(CH3)NCCH3* → CH3CH(CH2)NCCH3* + H*", "times": "2", "rev-vdW-DF2": [0.25, 0.86, 4.8, 6.2, 7.2], "r²SCAN+rVV10": [0.1, 0.82, 5.2, 6.5, 7.5], "optB88-vdW": [0.34, 0.96, 3.7, 5.3, 6.4], "RPBE": [0.44, 1.01, 3.2, 4.9, 6.1], "bonds_at_the_saddle": "C–H 1.59 Å", "log10_prefactor": 13.7}, {"step": "CH3CH(CH2)NCCH3* → CH3C(CH2)NCCH3* + H*", "times": "2", "rev-vdW-DF2": [0.32, 0.91, 4.5, 5.9, 6.9], "r²SCAN+rVV10": [0.3, 0.96, 3.9, 5.4, 6.5], "optB88-vdW": [0.33, 0.98, 3.7, 5.3, 6.3], "RPBE": [0.48, 1.15, 1.9, 3.8, 5.1], "bonds_at_the_saddle": "C–H 1.49 Å", "log10_prefactor": 13.9}, {"step": "CH3C(CH2)NCCH3* → CH3CNC(CH2)CH2* + H*", "times": "2", "rev-vdW-DF2": [0.1, 0.63, 7.8, 8.7, 9.4], "r²SCAN+rVV10": [-0.12, 0.45, 9.8, 10.4, 10.8], "optB88-vdW": [0.21, 0.82, 5.8, 7.1, 8.0], "RPBE": [0.32, 0.81, 5.9, 7.2, 8.1], "bonds_at_the_saddle": "C–H 1.48 Å", "log10_prefactor": 14.3}, {"step": "CH3CNC(CH2)CH2* → CH2C(CH2)NCCH2* + H*", "times": "2", "rev-vdW-DF2": [0.21, 0.58, 7.2, 8.2, 8.8], "r²SCAN+rVV10": [0.06, 0.51, 8.0, 8.8, 9.4], "optB88-vdW": [0.31, 0.68, 6.2, 7.3, 8.1], "RPBE": [0.33, 0.8, 4.9, 6.3, 7.2], "bonds_at_the_saddle": "C–H 1.54 Å", "log10_prefactor": 13.3}, {"step": "CH2C(CH2)NCCH2* → CH2CNCCH2* + CH2*", "times": "2", "rev-vdW-DF2": [-0.09, 1.37, -0.5, 2.0, 3.7], "r²SCAN+rVV10": [-0.14, 1.38, -0.6, 1.9, 3.6], "optB88-vdW": [-0.13, 1.43, -1.1, 1.5, 3.2], "RPBE": [-0.11, 1.42, -1.0, 1.5, 3.3], "bonds_at_the_saddle": "C–C 2.17 Å", "log10_prefactor": 14.0}, {"step": "CH2CNCCH2* → CH2CNCCH* + H*", "times": "2", "rev-vdW-DF2": [0.51, 0.89, 4.6, 6.0, 7.1], "r²SCAN+rVV10": [0.38, 0.85, 5.0, 6.3, 7.3], "optB88-vdW": [0.57, 0.98, 3.6, 5.2, 6.4], "RPBE": [0.66, 1.04, 3.0, 4.7, 5.9], "bonds_at_the_saddle": "C–H 1.71 Å", "log10_prefactor": 13.8}, {"step": "CH3CH(CH3)N* → CH3CH(CH2)N* + H*", "times": "2", "rev-vdW-DF2": [0.39, 1.16, 1.3, 3.3, 4.6], "r²SCAN+rVV10": [0.17, 1.17, 1.1, 3.1, 4.5], "optB88-vdW": [0.52, 1.25, 0.3, 2.4, 3.9], "RPBE": [0.69, 1.32, -0.4, 1.8, 3.4], "bonds_at_the_saddle": "C–H 1.62 Å", "log10_prefactor": 13.4}, {"step": "CH3CH(CH2)N* → CH3CH(CH)N* + H*", "times": "2", "rev-vdW-DF2": [0.05, 0.44, 9.5, 10.1, 10.6], "r²SCAN+rVV10": [0.04, 0.47, 9.1, 9.8, 10.4], "optB88-vdW": [0.02, 0.46, 9.2, 9.9, 10.4], "RPBE": [0.14, 0.49, 8.9, 9.7, 10.2], "bonds_at_the_saddle": "C–H 1.79 Å", "log10_prefactor": 14.0}, {"step": "CH3CH(CH)N* → CH3C(CH)N* + H*", "times": "2", "rev-vdW-DF2": [-0.01, 0.7, 7.6, 8.6, 9.3], "r²SCAN+rVV10": [-0.18, 0.65, 8.0, 9.0, 9.7], "optB88-vdW": [0.06, 0.8, 6.5, 7.7, 8.6], "RPBE": [-0.01, 0.7, 7.5, 8.5, 9.3], "bonds_at_the_saddle": "C–H 1.48 Å", "log10_prefactor": 14.7}, {"step": "CH2CNCCH* → CHCN* + CH2C*", "times": "2", "rev-vdW-DF2": [0.34, 1.58, -2.3, 0.6, 2.6], "r²SCAN+rVV10": [0.32, 1.62, -2.7, 0.3, 2.4], "optB88-vdW": [0.16, 1.48, -1.2, 1.5, 3.4], "RPBE": [0.11, 1.25, 1.3, 3.5, 5.1], "bonds_at_the_saddle": "N–C 2.24 Å", "log10_prefactor": 14.5}, {"step": "CH3C(CH)N* → CH2C(CH)N* + H*", "times": "2", "rev-vdW-DF2": [0.02, 0.98, 3.6, 5.2, 6.3], "r²SCAN+rVV10": [-0.2, 1.01, 3.3, 4.9, 6.1], "optB88-vdW": [0.13, 1.01, 3.3, 4.9, 6.0], "RPBE": [0.29, 1.11, 2.3, 4.1, 5.3], "bonds_at_the_saddle": "C–H 1.74 Å", "log10_prefactor": 13.8}, {"step": "CH2C(CH)N* → CHC(CH)N* + H*", "times": "2", "rev-vdW-DF2": [0.32, 0.62, 7.8, 8.8, 9.5], "r²SCAN+rVV10": [0.28, 0.67, 7.3, 8.4, 9.1], "optB88-vdW": [0.33, 0.66, 7.4, 8.4, 9.2], "RPBE": [0.36, 0.68, 7.2, 8.3, 9.1], "bonds_at_the_saddle": "C–H 1.82 Å", "log10_prefactor": 14.2}, {"step": "CHC(CH)N* → CHCCH* + N*", "times": "2", "rev-vdW-DF2": [1.44, 1.8, -5.5, -2.2, 0.1], "r²SCAN+rVV10": [1.45, 1.96, -7.2, -3.6, -1.1], "optB88-vdW": [1.28, 1.68, -4.2, -1.1, 1.0], "RPBE": [1.28, 1.81, -5.6, -2.3, 0.1], "bonds_at_the_saddle": "C–N 2.13 Å", "log10_prefactor": 13.6}, {"step": "CHCCH* → CHCC* + H*", "times": "2", "rev-vdW-DF2": [0.08, 0.76, 6.5, 7.7, 8.5], "r²SCAN+rVV10": [-0.1, 0.75, 6.6, 7.8, 8.7], "optB88-vdW": [0.15, 0.85, 5.5, 6.9, 7.9], "RPBE": [0.29, 0.97, 4.2, 5.8, 7.0], "bonds_at_the_saddle": "C–H 1.62 Å", "log10_prefactor": 14.4}, {"step": "CHCN* → CN* + CH*", "times": "2", "rev-vdW-DF2": [0.31, 1.22, 0.4, 2.6, 4.1], "r²SCAN+rVV10": [0.13, 1.36, -1.1, 1.3, 3.1], "optB88-vdW": [0.3, 1.19, 0.7, 2.8, 4.3], "RPBE": [0.24, 1.2, 0.6, 2.7, 4.3], "bonds_at_the_saddle": "C–C 2.38 Å", "log10_prefactor": 13.3}, {"step": "CH2C* → CHC* + H*", "times": "2", "rev-vdW-DF2": [0.41, 1.16, 2.1, 4.0, 5.4], "r²SCAN+rVV10": [0.14, 0.96, 4.3, 5.8, 6.9], "optB88-vdW": [0.56, 1.36, 0.0, 2.3, 3.9], "RPBE": [0.53, 1.21, 1.6, 3.6, 5.1], "bonds_at_the_saddle": "C–H 1.55 Å", "log10_prefactor": 14.3}, {"step": "CHC* → C2* + H*", "times": "2", "rev-vdW-DF2": [1.29, 0.8, 3.1, 4.6], "r²SCAN+rVV10": [0.31, 1.4, -0.4, 2.0, 3.7], "optB88-vdW": [0.41, 1.31, 0.6, 2.9, 4.5], "RPBE": [0.49, 1.3, 0.7, 2.9, 4.5], "bonds_at_the_saddle": "C–H 1.61 Å", "log10_prefactor": 14.4}, {"step": "C2* → 2 C*", "rev-vdW-DF2": [0.64, 1.59, -3.5, -0.6, 1.4], "r²SCAN+rVV10": [0.49, 1.84, -6.2, -2.8, -0.5], "optB88-vdW": [0.66, 1.55, -3.1, -0.3, 1.7], "RPBE": [0.55, 1.69, -4.5, -1.5, 0.7], "bonds_at_the_saddle": "C–C 2.17 Å", "log10_prefactor": 13.3}, {"step": "CH2* → CH* + H*", "times": "2", "rev-vdW-DF2": [0.41, 1.3, 0.5, 2.7, 4.3], "r²SCAN+rVV10": [0.22, 1.42, -0.8, 1.7, 3.4], "optB88-vdW": [0.49, 1.29, 0.6, 2.8, 4.4], "RPBE": [0.45, 1.3, 0.5, 2.7, 4.3], "bonds_at_the_saddle": "C–H 1.68 Å", "log10_prefactor": 14.1}, {"step": "C2* + CH* → CHCC*", "times": "4", "rev-vdW-DF2": [-0.5, 1.14, 1.1, 3.2, 4.7], "r²SCAN+rVV10": [-0.31, 1.44, -2.0, 0.6, 2.4], "optB88-vdW": [-0.46, 1.14, 1.2, 3.3, 4.7], "RPBE": [1.18, 0.7, 2.9, 4.4], "bonds_at_the_saddle": "C–C 2.26 Å", "log10_prefactor": 13.3}, {"step": "C* + N* → CN*", "times": "2", "rev-vdW-DF2": [-0.33, 1.0, 2.4, 4.3, 5.5], "r²SCAN+rVV10": [-0.25, 1.32, -1.0, 1.5, 3.2], "optB88-vdW": [-0.24, 1.02, 2.3, 4.1, 5.4], "RPBE": [-0.41, 1.07, 1.7, 3.7, 5.0], "bonds_at_the_saddle": "C–N 2.11 Å", "log10_prefactor": 13.1}, {"step": "CN* + H* → HCN*", "times": "4", "rev-vdW-DF2": [-0.37, 0.52, 7.4, 8.3, 9.0], "r²SCAN+rVV10": [-0.22, 0.87, 3.7, 5.3, 6.4], "optB88-vdW": [-0.38, 0.52, 7.4, 8.3, 9.0], "RPBE": [-0.41, 0.55, 7.1, 8.1, 8.8], "bonds_at_the_saddle": "C–H 1.75 Å", "log10_prefactor": 12.9}, {"step": "HCN* → HCN(g)", "times": "4", "rev-vdW-DF2": [1.46, 1.46, 2.2, 4.8, 6.6], "r²SCAN+rVV10": [1.75, 1.75, -0.9, 2.2, 4.4], "optB88-vdW": [1.39, 1.39, 3.0, 5.4, 7.1], "RPBE": [0.78, 0.78, 9.4, 10.7, 11.7], "log10_prefactor": 17.6}, {"step": "2 H* → H2*", "times": "12", "rev-vdW-DF2": [0.13, 0.34, 10.7, 11.4, 11.8], "r²SCAN+rVV10": [0.29, 0.49, 9.2, 10.1, 10.7], "optB88-vdW": [0.09, 0.34, 10.7, 11.4, 11.8], "RPBE": [0.07, 0.31, 11.1, 11.7, 12.1], "bonds_at_the_saddle": "H–H 1.38 Å", "log10_prefactor": 14.4}, {"step": "H2* → H2(g)", "times": "12", "rev-vdW-DF2": [0.39, 0.39, 11.3, 11.8, 12.2], "r²SCAN+rVV10": [0.52, 0.52, 9.9, 10.7, 11.2], "optB88-vdW": [0.36, 0.36, 11.6, 12.1, 12.4], "RPBE": [0.22, 0.22, 13.0, 13.1, 13.1], "log10_prefactor": 15.3}]}, {"dose": "SiH2Cl2", "sum": "Co* + 5 SiH2Cl2(g) + 6 CHCC* → CoSi2(s) + 3 SiCl2(g) + 6 C2H2(g) + 4 HCl(g) + 3 C2*", "steps": [{"step": "SiH2Cl2(g) → SiH2Cl2*", "times": "5", "rev-vdW-DF2": [0.0, 4.9, 4.9, 4.8], "r²SCAN+rVV10": [-0.48, 0.0, 4.9, 4.9, 4.8], "optB88-vdW": [-0.5, 0.0, 4.9, 4.9, 4.8], "RPBE": [0.17, 0.17, -0.5, 0.0, 0.5]}, {"step": "SiH2Cl2* → SiHCl2* + H*, with no saddle by assumption", "times": "5", "note": "Many starts of SiH2Cl2* fell apart as they relaxed on the learned potential PET-MAD, so the simulation lets it split and rejoin with no saddle, beside any path that has one. DFT didn't test that.", "reaction_energy_eV": {"rev-vdW-DF2": -0.88, "r²SCAN+rVV10": -1.17, "optB88-vdW": -0.73, "RPBE": -0.7}}, {"step": "SiHCl2* → SiHCl* + Cl*", "times": "2", "rev-vdW-DF2": [-0.01, 0.28, 9.8, 10.4, 10.7], "r²SCAN+rVV10": [-0.05, 0.35, 9.1, 9.8, 10.2], "optB88-vdW": [-0.01, 0.28, 9.8, 10.4, 10.7], "RPBE": [0.09, 0.4, 8.6, 9.3, 9.9], "bonds_at_the_saddle": "Si–Cl 2.73 Å", "log10_prefactor": 12.8}, {"step": "SiHCl2* → SiCl2* + H*", "times": "3", "rev-vdW-DF2": [0.01, 0.06, 13.0, 13.0, 13.1], "r²SCAN+rVV10": [-0.03, 0.03, 13.0, 13.1, 13.1], "optB88-vdW": [0.02, 0.09, 12.7, 12.8, 12.9], "RPBE": [0.06, 0.09, 12.6, 12.8, 12.9], "bonds_at_the_saddle": "Si–H 2.21 Å", "log10_prefactor": 13.6}, {"step": "SiCl2* → SiCl2(g)", "times": "3", "rev-vdW-DF2": [2.17, 2.17, -5.4, -1.6, 1.0], "r²SCAN+rVV10": [2.61, 2.61, -10.1, -5.4, -2.2], "optB88-vdW": [2.15, 2.15, -5.2, -1.4, 1.2], "RPBE": [1.51, 1.51, 1.6, 4.2, 6.0], "log10_prefactor": 17.5}, {"step": "CHCC* → C2* + CH*", "times": "6", "rev-vdW-DF2": [0.5, 1.64, -4.0, -1.0, 1.1], "r²SCAN+rVV10": [0.31, 1.75, -5.1, -2.0, 0.3], "optB88-vdW": [0.46, 1.6, -3.5, -0.6, 1.4], "RPBE": [1.61, -3.6, -0.7, 1.3], "bonds_at_the_saddle": "C–C 2.26 Å", "log10_prefactor": 13.4}, {"step": "SiHCl* → SiCl* + H*", "times": "2", "rev-vdW-DF2": [-0.46, 0.03, 13.0, 13.0, 13.0], "r²SCAN+rVV10": [-0.69, 0.0, 13.0, 13.1, 13.1], "optB88-vdW": [-0.3, 0.14, 11.8, 12.0, 12.2], "RPBE": [-0.51, 0.0, 13.0, 13.1, 13.1], "bonds_at_the_saddle": "Si–H 2.16 Å", "log10_prefactor": 13.3}, {"step": "SiCl* → Cl* + Si*", "times": "2", "rev-vdW-DF2": [0.95, 2.8, 4.5, 5.8], "r²SCAN+rVV10": [0.47, 1.23, -0.3, 2.0, 3.6], "optB88-vdW": [0.31, 0.86, 3.8, 5.4, 6.5], "RPBE": [0.6, 1.21, 0.0, 2.2, 3.8], "bonds_at_the_saddle": "Si–Cl 2.77 Å", "log10_prefactor": 12.9}, {"step": "CH* → C* + H*", "times": "6", "rev-vdW-DF2": [0.91, 1.78, -4.4, -1.2, 0.9], "r²SCAN+rVV10": [0.86, 1.88, -5.4, -2.1, 0.2], "optB88-vdW": [0.91, 1.8, -4.6, -1.4, 0.8], "RPBE": [0.96, 1.86, -5.2, -1.9, 0.4], "bonds_at_the_saddle": "C–H 1.75 Å", "log10_prefactor": 14.4}, {"step": "Cl* + H* → HCl*", "times": "4", "rev-vdW-DF2": [1.09, 1.17, 1.6, 3.7, 5.1], "r²SCAN+rVV10": [1.31, 1.41, -1.0, 1.5, 3.3], "optB88-vdW": [1.06, 1.15, 1.7, 3.8, 5.2], "RPBE": [0.92, 1.01, 3.2, 5.0, 6.3], "bonds_at_the_saddle": "Cl–H 1.47 Å", "log10_prefactor": 13.9}, {"step": "HCl* → HCl(g)", "times": "4", "rev-vdW-DF2": [0.28, 0.28, 11.7, 12.0, 12.2], "r²SCAN+rVV10": [0.34, 0.34, 10.9, 11.4, 11.7], "optB88-vdW": [0.31, 0.31, 11.3, 11.7, 12.0], "RPBE": [-0.08, 0.0, 13.0, 13.1, 13.1], "log10_prefactor": 14.4}, {"step": "2 C* → C2*", "times": "3", "rev-vdW-DF2": [-0.64, 0.95, 3.5, 5.2, 6.4], "r²SCAN+rVV10": [-0.49, 1.35, -0.8, 1.7, 3.5], "optB88-vdW": [-0.66, 0.89, 4.1, 5.7, 6.9], "RPBE": [-0.55, 1.14, 1.5, 3.6, 5.0], "bonds_at_the_saddle": "C–C 2.17 Å", "log10_prefactor": 13.6}, {"step": "C2* + H* → CHC*", "times": "6", "rev-vdW-DF2": [0.86, 4.5, 6.0, 7.1], "r²SCAN+rVV10": [-0.31, 1.09, 2.0, 4.0, 5.4], "optB88-vdW": [-0.41, 0.9, 4.0, 5.7, 6.8], "RPBE": [-0.49, 0.81, 5.0, 6.4, 7.5], "bonds_at_the_saddle": "C–H 1.61 Å", "log10_prefactor": 13.6}, {"step": "CHC* + H* → C2H2*", "times": "6", "rev-vdW-DF2": [-1.01, 0.82, 4.9, 6.4, 7.4], "r²SCAN+rVV10": [-0.97, 0.94, 3.6, 5.3, 6.4], "optB88-vdW": [-1.03, 0.9, 4.0, 5.6, 6.7], "RPBE": [-1.07, 0.85, 4.6, 6.1, 7.1], "bonds_at_the_saddle": "C–H 1.60 Å", "log10_prefactor": 13.6}, {"step": "C2H2* → C2H2(g)", "times": "6", "rev-vdW-DF2": [2.65, 2.65, -10.1, -5.3, -2.0], "r²SCAN+rVV10": [3.03, 3.03, -14.1, -8.6, -4.8], "optB88-vdW": [2.56, 2.56, -9.1, -4.5, -1.3], "RPBE": [2.01, 2.01, -3.2, 0.3, 2.8], "log10_prefactor": 18.0}, {"step": "Co* → Co(s)", "reaction_energy_eV": {"rev-vdW-DF2": 1.18, "r²SCAN+rVV10": 1.08, "optB88-vdW": 1.07, "RPBE": 1.26}}, {"step": "1/2 Co(s) + Si* → 1/2 CoSi2(s)", "times": "2", "reaction_energy_eV": {"rev-vdW-DF2": -0.68, "r²SCAN+rVV10": -0.55, "optB88-vdW": -0.61, "RPBE": -0.56}}]}]}, "competing_reactions": {"fastest_steps_of_each_reactant_and_ligand": {"Co(iPr-amd)2*": [{"step": "Co(iPr-amd)2* → Co(iPr-amd)* + iPr-amd*", "values": "as above"}, {"step": "Co(iPr-amd)2* + H* → Co(iPr-amd)* + HiPr-amd*", "note": "Its top is the highest of several saddles.", "rev-vdW-DF2": [-3.0, 0.59, 7.1, 8.1, 8.9], "r²SCAN+rVV10": [-3.11, 0.73, 5.7, 6.9, 7.8], "optB88-vdW": [-2.78, 0.62, 6.8, 7.9, 8.6], "RPBE": [-3.03, 0.63, 6.8, 7.8, 8.6], "bonds_at_the_saddle": "Co–N 1.96 Å, N–H 1.52 Å", "log10_prefactor": 13.3}, {"step": "Co(iPr-amd)2* → Co(CH3CH(CH3)NC(CH2)NCH(CH3)CH3)(iPr-amd)* + H*", "rev-vdW-DF2": [-0.19, 0.56, 7.1, 8.0, 8.5], "r²SCAN+rVV10": [-0.34, 0.2, 11.0, 11.1, 11.2], "optB88-vdW": [-0.14, 0.57, 7.0, 7.8, 8.4], "RPBE": [-0.18, 0.8, 4.5, 5.8, 6.7], "bonds_at_the_saddle": "C–H 1.48 Å", "log10_prefactor": 12.9}, {"step": "Co(iPr-amd)2* → Co(iPr-amd)2(g)", "rev-vdW-DF2": [2.75, 2.75, -6.0, -1.0, 2.5], "r²SCAN+rVV10": [2.38, 2.38, -2.1, 2.2, 5.2], "optB88-vdW": [2.88, 2.88, -7.4, -2.1, 1.5], "RPBE": [-0.94, 0.0, 13.0, 13.1, 13.1], "log10_prefactor": 23.2}], "SiH2Cl2*": [{"step": "SiH2Cl2* → SiHCl2* + H*", "rev-vdW-DF2": [-0.88, 0.0, 13.0, 12.9, 12.8], "r²SCAN+rVV10": [-1.17, 0.0, 13.0, 13.1, 13.1], "optB88-vdW": [-0.73, 0.0, 12.6, 12.6, 12.5], "RPBE": [-0.7, 0.01, 12.3, 12.2, 12.2], "bonds_at_the_saddle": "Si–H 1.56 Å", "log10_prefactor": 12.9}, {"step": "SiH2Cl2* → SiH2Cl2(g)", "rev-vdW-DF2": [12.0, 12.6, 13.0], "r²SCAN+rVV10": [0.48, 0.48, 11.5, 12.2, 12.6], "optB88-vdW": [0.5, 0.5, 11.2, 11.9, 12.4], "RPBE": [-0.17, 0.0, 13.0, 13.1, 13.1], "log10_prefactor": 16.4}, {"step": "SiH2Cl2* → SiH2Cl* + Cl*", "rev-vdW-DF2": [-0.94, 7.6, 8.4, 8.9], "r²SCAN+rVV10": [-1.22, 0.45, 7.4, 8.2, 8.8], "optB88-vdW": [-0.8, 0.48, 7.1, 7.9, 8.5], "RPBE": [-0.64, 0.73, 4.4, 5.7, 6.7], "bonds_at_the_saddle": "Cl–Si 2.20 Å", "log10_prefactor": 12.1}], "iPr-amd*": [{"step": "iPr-amd* → CH3CH(CH3)NCCH3* + CH3CH(CH3)N*", "values": "as above"}, {"step": "iPr-amd* → CH3CH(CH3)NC(CH2)NCH(CH3)CH3* + H*", "rev-vdW-DF2": [0.39, 1.01, 3.8, 5.3, 6.4], "r²SCAN+rVV10": [0.19, 0.97, 4.2, 5.6, 6.6], "optB88-vdW": [0.49, 1.18, 2.0, 3.8, 5.1], "RPBE": [0.95, 1.54, -1.8, 0.7, 2.4], "bonds_at_the_saddle": "C–H 1.58 Å", "log10_prefactor": 14.2}]}, "the_precursor_alone": {"about": "One dose and purge of the precursor on the clean face at 400 °C, in rev-vdW-DF2's simulation.", "gases_given_off_less_taken_up_per_nm2": {"H2(g)": 13, "HCN(g)": 2.0, "Co(iPr-amd)2(g)": -1.1, "C2H2(g)": 0.29}, "left_on_each_nm2": {"Si*": 6.9, "Co*": 3.9, "CHCC*": 2.9, "CHC(CH)N*": 1.9, "N*": 0.3, "SiN(C(CH3)(NCH(CH3)2))(CH(CH3)2)*": 0.12}, "one_of_its_routes": "Co(iPr-amd)2(g) → Co* + 3 CHC(CH)N* + HCN(g) + 2 CHCC* + 25/2 H2(g)", "steps": [{"step": "Co(iPr-amd)2(g) → Co(iPr-amd)2*", "values": "as above"}, {"step": "Co(iPr-amd)2* → Co(CH3CH(CH3)NC(CH2)NCH(CH3)CH3)(iPr-amd)* + H*", "values": "as above"}, {"step": "Co(CH3CH(CH3)NC(CH2)NCH(CH3)CH3)(iPr-amd)* → Co(iPr-amd)* + CH3CH(CH3)NC(CH2)NCH(CH3)CH3*", "note": "Its lowest proposed path had no saddle. Any further barrier is the height of a pose on that path over the lowest one.", "rev-vdW-DF2": [-2.59, 0.15, 11.0, 11.4, 11.6], "r²SCAN+rVV10": [-2.78, 0.0, 13.0, 13.1, 13.1], "optB88-vdW": [-2.3, 0.19, 10.6, 11.0, 11.3], "RPBE": [-2.26, 0.45, 7.8, 8.7, 9.4], "log10_prefactor": 12.7}, {"step": "Co(iPr-amd)* → Co* + iPr-amd*", "values": "as above"}, {"step": "CH3CH(CH3)NC(CH2)NCH(CH3)CH3* → CH3CH(CH3)NC(CH)NCH(CH3)CH3* + H*", "rev-vdW-DF2": [-0.13, 0.69, 7.4, 8.4, 9.1], "r²SCAN+rVV10": [-0.27, 0.7, 7.3, 8.4, 9.1], "optB88-vdW": [-0.05, 0.8, 6.3, 7.5, 8.4], "RPBE": [-0.04, 0.78, 6.5, 7.7, 8.5], "bonds_at_the_saddle": "C–H 1.75 Å", "log10_prefactor": 14.5}, {"step": "iPr-amd* → CH3CH(CH3)NCCH3* + CH3CH(CH3)N*", "values": "as above"}, {"step": "CH3CH(CH3)NC(CH)NCH(CH3)CH3* → CH3CH(CH3)NC(C)NCH(CH3)CH3* + H*", "rev-vdW-DF2": [-0.02, 0.39, 9.9, 10.5, 10.9], "r²SCAN+rVV10": [-0.07, 9.5, 10.2, 10.7], "optB88-vdW": [-0.02, 0.42, 9.6, 10.3, 10.7], "RPBE": [-0.03, 9.5, 10.2, 10.7], "bonds_at_the_saddle": "C–H 1.72 Å", "log10_prefactor": 14.0}, {"step": "CH3CH(CH3)NC(C)NCH(CH3)CH3* → CH3CH(CH3)NCC* + CH3CH(CH3)N*", "rev-vdW-DF2": [0.1, 0.75, 5.7, 7.1, 8.0], "r²SCAN+rVV10": [0.14, 0.77, 5.6, 6.9, 7.9], "optB88-vdW": [-0.04, 0.68, 6.5, 7.7, 8.6], "RPBE": [-0.18, 0.68, 6.6, 7.8, 8.6], "bonds_at_the_saddle": "C–N 2.14 Å", "log10_prefactor": 13.7}, {"step": "CH3CH(CH3)NCCH3* → CH3CH(CH2)NCCH3* + H*", "values": "as above"}, {"step": "CH3CH(CH2)NCCH3* → CH3C(CH2)NCCH3* + H*", "values": "as above"}, {"step": "CH3C(CH2)NCCH3* → CH3CNC(CH2)CH2* + H*", "values": "as above"}, {"step": "CH3CNC(CH2)CH2* → CH2C(CH2)NCCH2* + H*", "values": "as above"}, {"step": "CH2C(CH2)NCCH2* → CH2CNCCH2* + CH2*", "values": "as above"}, {"step": "CH3CH(CH3)NCC* → CH3CH(CH3)N* + C2*", "rev-vdW-DF2": [-0.35, 0.59, 7.5, 8.5, 9.3], "r²SCAN+rVV10": [-0.57, 0.56, 7.8, 8.8, 9.5], "optB88-vdW": [-0.42, 0.61, 7.3, 8.4, 9.2], "RPBE": [-0.5, 0.54, 8.1, 9.0, 9.7], "bonds_at_the_saddle": "C–N 1.92 Å", "log10_prefactor": 13.8}, {"step": "CH2CNCCH2* → CH2CNCCH* + H*", "values": "as above"}, {"step": "CH3CH(CH3)N* → CH3CH(CH2)N* + H*", "times": "3", "values": "as above"}, {"step": "CH3CH(CH2)N* → CH3CH(CH)N* + H*", "times": "3", "values": "as above"}, {"step": "CH3CH(CH)N* → CH3C(CH)N* + H*", "times": "3", "values": "as above"}, {"step": "CH2CNCCH* → CHCN* + CH2C*", "values": "as above"}, {"step": "CH3C(CH)N* → CH2C(CH)N* + H*", "times": "3", "values": "as above"}, {"step": "CH2C(CH)N* → CHC(CH)N* + H*", "times": "3", "values": "as above"}, {"step": "CHCN* → CN* + CH*", "values": "as above"}, {"step": "CH2C* → CHC* + H*", "values": "as above"}, {"step": "CHC* → C2* + H*", "values": "as above"}, {"step": "CH2* → CH* + H*", "values": "as above"}, {"step": "CN* + H* → HCN*", "values": "as above"}, {"step": "HCN* → HCN(g)", "values": "as above"}, {"step": "C2* + CH* → CHCC*", "times": "2", "values": "as above"}, {"step": "2 H* → H2*", "times": "25/2", "values": "as above"}, {"step": "H2* → H2(g)", "times": "25/2", "values": "as above"}]}, "by_thermodynamics": {"about": "Each reactant's most favourable overall reaction by itself or with the film, whatever its rate, among the calculated solids and this network's gases, by rev-vdW-DF2's free energy at 300 °C.", "Co(iPr-amd)2": {"reaction": "20 CoSi2(s) + Co(iPr-amd)2(g) → Si3N4(s) + 21 CoSi(s) + 16 SiC(s) + 17 H2(g)", "electronic energy, and free energy at 200, 300 and 400 °C with each gas at 1 bar, in eV": {"rev-vdW-DF2": [-10.47, -21.76, -23.35, -24.94], "r²SCAN+rVV10": [-9.68, -20.98, -22.57, -24.15], "optB88-vdW": [-11.3, -22.59, -24.18, -25.77], "RPBE": [-4.65, -15.94, -17.53, -19.12]}, "agreement": "The functionals agree on the sign at 300 °C, where they differ by up to 6.65 eV, or 30% of its mean size."}, "SiH2Cl2": {"reaction": "SiH2Cl2(g) → 1/2 Si(s) + 1/2 SiCl4(g) + H2(g)", "electronic energy, and free energy at 200, 300 and 400 °C with each gas at 1 bar, in eV": {"rev-vdW-DF2": [-0.11, -0.29, -0.31, -0.35], "r²SCAN+rVV10": [-0.09, -0.27, -0.3, -0.33], "optB88-vdW": [-0.08, -0.26, -0.29, -0.32], "RPBE": [0.05, -0.13, -0.16, -0.19]}, "agreement": "The functionals agree on the sign at 300 °C, where they differ by up to 0.15 eV, or 57% of its mean size."}}, "decomposition_in_the_gas": {"method": "Single points in Gaussian bases in our DFT code, on PBE0-D3(BJ) structures, for the single steps that a search with the learned potential OrbMol-v2 found likeliest. Saddles have transition-state theory's rates, and bonds that break without one a ceiling, from rejoining at every collision. The rates are for 10 Pa of the vapour in 100 Pa of N2, and are forward ones alone, so less is lost where the products rejoin. Surfaces, chains and routes of several steps aren't counted, and can be far faster. Against 5 measured rates of silanes' and aluminium alkyls' eliminations at high pressure, the rates were off by a mean factor of 18.1 in ωB97M-V, 19.8 in PBE0-D3(BJ) and 86.0 in r²SCAN-D4. As free-energy barriers, in ωB97M-V, 8 differences between them of over 0.2 eV (0.68 on average) were 29% off, and 100% had the right sign. So ωB97M-V missed our pass mark (tenfold, with differences under 50% off and 85% right in sign). No transition metal's rate was checked, nor the slowing at low pressure. These rates aren't in the simulation.", "Co(iPr-amd)2": {"fastest_at_400_°C": "Co(iPr-amd)2 → CoH(iPr-amd) + CH3CH(CH3)NC(CH3)NC(CH3)CH3", "log10 of the calculated channels' forward rate per second at 200, 300 and 400 °C": {"ωB97M-V": [-5.5, -2.3, 0.0], "PBE0-D3(BJ)": [-6.2, -1.9, 0.3], "r²SCAN-D4": [-5.7, -0.9, 1.3], "ωB97M(2)": [-6.5, -2.5, -0.1]}}, "SiH2Cl2": {"fastest_at_400_°C": "SiH2Cl2 → SiHCl + HCl", "log10 of the calculated channels' forward rate per second at 200, 300 and 400 °C": {"ωB97M-V": [-18.9, -13.3, -9.4], "PBE0-D3(BJ)": [-17.4, -12.1, -8.4], "r²SCAN-D4": [-18.2, -12.7, -8.9], "ωB97M(2)": [-19.7, -14.0, -10.0], "CCSD(T)": [-19.3, -13.6, -9.7]}}}}, "simulated_growth": {"about": "Simulated every 25 °C. Growth is the metal's atoms a nm² in the last cycle, and counts from 0.15. It's unlimited, as in chemical vapour deposition, if it's over 30 or if a dose of the precursor by itself still deposits over a quarter as much after 200 to 1,900 s of it, on the shared steps, which lack any traps or routes that this cycle's add. That deposit may then still be changing, by tenfold or more. What one reactant deposits otherwise is named at about that share, and etching is a net loss of the metal. Such rates assume an endless supply of gas. Self-limited growth needn't be saturated, since the cycle may clear the residues that stop a reactant by itself. A window is where growth is self-limited, the metal's share of the deposit is within 9 at.% of the film's, the precursor doesn't go on depositing with its residues, and no foreign solid is named. One is named only if it's favoured at the end of every dose (in unlimited growth, of the precursor's), among the elements and the incomplete set of compounds, nearly all binary, that were calculated. The face also has to hold over one atom a nm² of each of its foreign elements, even if only in whole ligands, so a solid may be favoured within a window too. Of several, the one that gains most for each of its atoms is named, though another may be more stable. All four functionals put every checked deposition from a halide, a carbonyl or RuO4 too far uphill, by about half of its enthalpy's mean size, so a lack of growth, or etching, may be false even where they agree.", "doubt": "As the precursor lands, a ligand already lets go of much of its hold on the metal, so its binding includes that, and its first barriers aren't those of the whole molecule. Whether a search finds such a form is partly chance, and can make similar precursors' binding differ by over 2 eV. The precursor's carbon has no sink in the model's main runs, so any that stays shuts the face, and limits the growth by assumption. A lack of deposition by the precursor alone, or a window's upper end, is therefore no sign that it's stable. In the other limit, if its carbon can also become graphite with no barrier, which may be too easy, the precursor alone first goes on depositing at 375 °C in rev-vdW-DF2. Only bare C atoms and chains become graphite, so any other fragments can jam the face, and delay that by over 100 K. Each functional takes free Co(iPr-amd)2 at its own lowest spin, with 1 unpaired electron in rev-vdW-DF2, but 3 in r²SCAN+rVV10 and 3 in RPBE. On the face they all began from rev-vdW-DF2's spin, so one that favours another may bind it too weakly, by up to several tenths of an eV.", "rev-vdW-DF2": {"outcomes": {"50 to 500 °C": "no growth of CoSi2, with solid C favoured", "525 to 650 °C": "self-limited growth, with solid C favoured"}, "°C": [100, 150, 200, 250, 300, 350, 400], "Co in a cycle": [0, 0.0084, 0, 0, 0, 0.0073, 0.014], "Si in a cycle": [0.0071, 0.017, 0.0055, 0, 0.0057, 0.015, 0.027], "Co from the precursor alone, with no sink for its carbon": [0, 0, 0, 0, 0, 0, 0], "Co from the precursor alone, if its residues can form solids, and its carbon graphite, with no barrier": [0, 0, 0, 0, 0, 0.015, 0.95], "still_changing_in_the_last_cycle": "125 to 225 and 300 to 475 °C", "C left in broken ligands by its first dose": [29, 27, 22, 21, 21, 19, 15], "at_400_°C_where_the_cycles_give_no_growth": {"left_on_each_nm2": {"Si*": 12, "CHCC*": 5.2, "SiCl*": 1.4, "Co*": 1.4}, "most_limiting_step": "None was confirmed. Making Cl* + H* → HCl* ten times faster both ways raises the growth a few cycles later from 0.012 to 0.046, the most of 44 tried that pile up no residue, but that gain fades. Over the last 20 of 200 more cycles the mean growth is 0.0011 with that haste, and 0.0043 without. No other step was followed so long."}}, "r²SCAN+rVV10": {"outcomes": {"50 to 350 °C": "no growth of CoSi2, with solid C favoured", "375 to 425 °C": "no growth of CoSi2, with solid Si3N4 favoured", "450 to 550 °C": "no growth of CoSi2, with solid C favoured", "575 to 650 °C": "no growth of CoSi2, with solid SiC favoured"}, "°C": [100, 150, 200, 250, 300, 350, 400], "Co in a cycle": [0, 0.012, 0, 0, 0, 0, 0], "Si in a cycle": [0, 0, 0, 0, 0, 0.0055], "Co from the precursor alone, with no sink for its carbon": [0, 0, 0, 0, 0, 0, 0], "Co from the precursor alone, if its residues can form solids, and its carbon graphite, with no barrier": [0, 0, 0, 0, 0, 0, 0.041], "still_changing_in_the_last_cycle": "50, 150 and 450 to 525 °C", "C left in broken ligands by its first dose": [15, 14, 13, 13, 14, 13, 14], "at_400_°C_where_the_cycles_give_no_growth": {"left_on_each_nm2": {"Si*": 7.1, "SiCl*": 3.9, "CHCC*": 2.7, "CHC(CH)N*": 1.9}, "most_limiting_step": "None was confirmed. Making Cl* + H* → HCl* ten times faster both ways raises the growth a few cycles later from 0.0025 to 0.01, the most of 37 tried that pile up no residue, but that gain fades. Over the last 20 of 200 more cycles the mean growth is 0.00052 with that haste, and 0.00085 without. No other step was followed so long."}}, "optB88-vdW": {"outcomes": {"50 to 475 °C": "no growth of CoSi2, with solid C favoured", "500 to 625 °C": "self-limited growth, with solid C favoured", "650 °C": "self-limited growth"}, "°C": [100, 150, 200, 250, 300, 350, 400], "Co in a cycle": [0, 0, 0, 0, 0.0068, 0.015], "Si in a cycle": [0, 0, 0, 0, 0.013, 0.031], "Co from the precursor alone, with no sink for its carbon": [0, 0, 0, 0, -0.0059, 0, 0], "Co from the precursor alone, if its residues can form solids, and its carbon graphite, with no barrier": [0, 0, 0, 0, 0, 0.45, 2.4], "still_changing_in_the_last_cycle": "100 and 350 to 425 °C", "C left in broken ligands by its first dose": [29, 28, 27, 20, 24, 21, 17], "at_400_°C_where_the_cycles_give_no_growth": {"left_on_each_nm2": {"Si*": 14, "CHCC*": 5.2, "Co*": 1.1, "SiCl*": 0.25}, "most_limiting_step": "None was confirmed. Making Cl* + H* → HCl* ten times faster both ways raises the growth a few cycles later from 0.015 to 0.05, the most of 41 tried that pile up no residue, but that gain fades. Over the last 20 of 200 more cycles the mean growth is 0.00035 with that haste, and 0.01 without. No other step was followed so long."}}, "RPBE": {"outcomes": {"50 to 650 °C": "no growth of CoSi2"}, "°C": [100, 150, 200, 250, 300, 350, 400], "Co in a cycle": [0, 0, 0, 0, 0, 0, 0], "Si in a cycle": [0, 0, 0, 0, 0, 0, 0], "Co from the precursor alone, with no sink for its carbon": [0, 0, 0, 0, 0, 0, "etches all within reach"], "Co from the precursor alone, if its residues can form solids, and its carbon graphite, with no barrier": [0, 0, 0, 0, 0, 0, 0], "still_changing_in_the_last_cycle": "525 to 575 and 650 °C", "C left in broken ligands by its first dose": [0, 0, 0, 0, 0, 0, 0], "at_400_°C_where_the_cycles_give_no_growth": {"left_on_each_nm2": {"Si*": 11, "Co*": 4.5}, "most_limiting_step": "Cl* + H* → HCl*, in the dose and purge of SiH2Cl2. Its barrier on the bare face is 1.01 eV. Made ten times faster both ways, it raises the growth a few cycles later from 0.00026 to 0.0024, the most of 11 tried that pile up no residue. Over the last 20 of 200 more cycles the mean growth is 0.0029 with that haste, and 0.0003 without."}}, "rev-vdW-DF2, if every adsorbate crowds every other": {"50 to 225 °C": "no growth of CoSi2, with solid C favoured", "250 to 375 °C": "no growth of CoSi2, with solid Si3N4 favoured", "400 °C": "no growth of CoSi2, with solid C favoured", "425 °C": "self-limited growth, with solid C favoured", "450 to 500 °C": "self-limited growth", "525 to 650 °C": "no growth of CoSi2"}, "rev-vdW-DF2, if a metal atom can join or leave the film with one halogen, as at a kink": {"50 to 500 °C": "no growth of CoSi2, with solid C favoured", "525 to 650 °C": "self-limited growth, with solid C favoured"}}, "one_simulated_cycle": {"about": "Cycle 86 of rev-vdW-DF2's simulation at 525 °C, on each nm². Only the largest amounts are given.", "doses": [{"dose": "Co(iPr-amd)2", "gases_given_off_less_taken_up": {"H2(g)": 2.2, "HCN(g)": 0.73, "Co(iPr-amd)2(g)": -0.18, "C2H2(g)": 0.0058}, "left_after_its_purge": {"Si*": 15, "CHCC*": 4.1, "Co*": 1.2, "C2*": 1.0}, "change_in_solids": {}}, {"dose": "SiH2Cl2", "gases_given_off_less_taken_up": {"SiH2Cl2(g)": -8200, "SiCl2(g)": 8200, "H2(g)": 8200, "C2H2(g)": 1.1, "HCl(g)": 0.72}, "left_after_its_purge": {"Si*": 15, "CHCC*": 3.1, "C2*": 1.4, "Co*": 0.99}, "change_in_solids": {"CoSi2(s)": 0.18}}]}, "simulated_window_up_to_400_°C": {"rev-vdW-DF2": "none", "r²SCAN+rVV10": "none", "optB88-vdW": "none", "RPBE": "none", "agreement": "No functional has one.", "rev-vdW-DF2, if every adsorbate crowds every other": "none", "rev-vdW-DF2, if a metal atom can join or leave the film with one halogen, as at a kink": "none"}}